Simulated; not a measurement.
{"formula": "IrAs2", "space_group": "P2_1/c", "property": "pair of antisites", "of": {"defect": "As and Ir on each other's sites", "charge": 0}, "method": {"name": "r²SCAN supercell, relaxed in a fixed cell", "program": "dft", "known_error": "It wasn't checked against measurement; in our tests larger cells changed it by up to 0.52 eV, and may change it by more where the two atoms aren't neighbours or leave their sites."}, "notes": ["Two nearby atoms of unlike elements, from among As and Ir, were exchanged in a supercell of 72 atoms that repeats every 11.5 Å, and all atoms were relaxed in the fixed cell.", "Only the neutral defect was calculated, though in a crystal with a gap a charged one may cost less.", "An element's sites are numbered in the order in which the structure lists them.", "The values leave out spin–orbit coupling."], "structure": {"cell": {"a": 6.09, "b": 6.097, "c": 6.189, "beta": 112.89}, "sites": [["Ir", "4e", 0.2275, 0.0004, 0.2085], ["As", "4e", 0.1616, 0.1291, 0.8161], ["As", "4e", 0.3456, 0.6256, 0.1265]], "relaxed_in": "r²SCAN", "starting_structure": "a measured one from the Crystallography Open Database"}, "values": {"energy_to_exchange_two_nearby_atoms_eV": 5.14}, "ground_state": {"method": "r²SCAN", "program": "dft", "energy_above_hull_meV_per_atom": 0, "magnetic_order": "none"}, "notes_on_the_results": {"notes": ["The cheapest pair is As2–Ir (2.51 Å), whose exchange takes 5.14 eV.", "The mean distance to the atoms that were nearest to each site goes from 2.50 to 2.46 Å with Ir on As2's site (2 As and 2 Ir, which end at 2.32 to 2.56 Å) and from 2.47 to 2.55 Å with As on Ir's site (5 As and 1 Ir, which end at 2.43 to 2.64 Å).", "The crystal's gap in r²SCAN is 0.91 eV, and the swap leaves no level deep in it, and no free electrons or holes.", "A learned potential (PET-OMat) gave DFT its first guesses, and found no other low minimum by pushing the atoms around this pair, leaving aside any in which it goes back. Also relaxed: As2–Ir (2.52 Å), 0.44 eV higher; As1–Ir (2.45 Å), 0.64 eV higher; As1–Ir (2.43 Å), 0.82 eV higher.", "The remaining notes are on the crystal's structure and ground state.", "At its size, the gap in r²SCAN is typically 20 to 40% too narrow, by our tests, and can be under half the real one."]}, "run_times": {"this_property": ["The learned potential PET-OMat, relaxations of a supercell with an antisite pair (72 atoms, 4 defect positions): 38 s on 16 vCPUs (Intel Xeon).", "r²SCAN relaxation in a fixed cell, 5 runs (72 atoms, 8 k-points): from 54 s (5 steps) to 91 s (8 steps) on 16 vCPUs (AMD EPYC), summing to 6.2 min.", "r²SCAN single point, 9 runs (72 atoms): from 78 s to 98 s (both of those: 8 k-points, spin-polarised) on 16 vCPUs (AMD EPYC), summing to 13 min.", "r²SCAN single point (12 atoms, 48 k-points): 13 s on 4 vCPUs (AMD EPYC).", "Together these used 5.3 vCPU-hours.", "Its runs, timed or not, include those on the perfect crystal."]}}